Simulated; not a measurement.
{"formula": "Cs2Cu3ZnF12", "space_group": "R-3m", "property": "orbital make-up of the electronic states", "method": {"name": "r²SCAN, with Löwdin's projections of the states", "program": "our DFT code", "known_error": "In our tests on 61 crystals, our DFT code and VASP agreed within 0.05 eV on a centre and 1 point on a share nine times in ten, but another choice of orbitals often changes a share by 10 to 60% of itself, and typically moves a centre by 0.1 eV, or by 0.3 for an early metal's d and 0.7 for a metal's p."}, "notes": ["Our DFT code projects the states on free atoms' orbitals, made orthogonal by Löwdin's method, and our own script averages over energy, so counts and shares are approximate.", "A shell's centre is the mean energy of the middle 80% of its filled states, over all its element's atoms, and its marks are the means around their 10% and 90% points. Its count includes its share of the bonds, so a formally empty shell has one too.", "What a shell has below the lowest energy that is counted, as in the 2s bands of N, O and F, is left out, so its count can be short.", "In our tests against measurement (in arXiv:1505.05245 and arXiv:2007.11150), r²SCAN put the d states of Zn and Cd 1.6 to 3.2 eV too high.", "Energies are from the Fermi level, and states are counted down to −12 eV, or −17 for Cs 5p and Zn 3d. A shell may have gaps between its marks, so its centre is a mean and needn't be a level. Weight in a distant band can pull a mark far out, and the centre too.", "Densities of states are of both spins, and are converged to about 5%, except beside narrow peaks and in dips. Those at the Fermi level are averaged over about 0.1 eV, so beside a steep edge they take in its tail.", "The empty d shell of Cs isn't projected on, though those of Ca, Sr and Ba are. So the other atoms' figures take in part of that weight, and can read up to about a fifth higher than they would beside one of those three.", "The rest of the states lies in shells that aren't named, such as most elements' outer s, or in no orbital, as between the atoms. Most metals' empty p shells aren't projected on, so their neighbours' counts and shares take in part of that weight.", "These states are calculated without spin–orbit coupling, which would split Cs 5p.", "The remaining notes are on the crystal's structure and ground state.", "Without a U, r²SCAN can turn an insulating oxide or halide with moments into a metal.", "r²SCAN can give a metal moments that are too large, or that the real one lacks, and can choose the wrong order."], "caution": "The crystal's structure or ground state is in some doubt; see the notes after the results.", "structure": {"cell": {"a": 7.265, "c": 17.558}, "sites": [["Cs", "6c", 0, 0, 0.3762], ["Cu", "9d", 0.5, 0, 0.5], ["Zn", "3a", 0, 0, 0], ["F", "18h", 0.1279, 0.8721, 0.1861], ["F", "18h", 0.1343, 0.8657, 0.938]], "relaxed_in": "r²SCAN", "starting_structure": "a guess, made by putting other elements into another crystal's structure, and relaxing or resizing it with learned potentials"}, "values": {"filled_shells": {"Cs 5p": {"electrons_per_atom": 6.0, "centre_eV": -6.49, "lower_mark_eV": -6.8, "upper_mark_eV": -5.4}, "Cu 3d": {"electrons_per_atom": 8.8, "centre_eV": -3.9, "lower_mark_eV": -6.4, "upper_mark_eV": -1.9}, "Zn 3d": {"electrons_per_atom": 9.9, "centre_eV": -4.14, "lower_mark_eV": -5.9, "upper_mark_eV": -2.0}, "F 2p": {"electrons_per_atom": 5.7, "centre_eV": -3.87, "lower_mark_eV": -6.3, "upper_mark_eV": -2.1}}, "states_at_the_fermi_level_per_eV_per_atom": 0.24, "mean_states_per_eV_per_atom_in_ranges_from_the_fermi_level": {"−1.5 to 0 eV": 0.088, "−0.3 to 0 eV": 0.13, "0 to 0.3 eV": 0.18, "0 to 1.5 eV": 0.18}, "shares_at_the_fermi_level_percent": {"Cu 3d": 63, "F 2p": 34, "the rest": 3}, "states_at_the_fermi_level_per_eV_per_atom_of_its_element": {"Cu 3d": 0.9, "Zn 3d": 0.004, "F 2p": 0.12}}, "ground_state": {"method": "r²SCAN", "program": "our DFT code", "energy_above_hull_meV_per_atom": 0, "magnetic_order": "ferrimagnetic", "kind_of_order_is_decided_in_this_method": false}, "notes_on_the_results": {"notes": ["Within 1.5 eV of the Fermi level the density of states, per eV and atom and averaged over about 0.1 eV, is highest (0.45) at +0.65 eV. It stays above half of that from +0.48 to +0.93 eV. Within 1.5 eV of the Fermi level it is lowest (0.000) at the upper end of that range.", "The remaining notes are on the crystal's structure and ground state.", "The crystal's relaxation began in space group R-3 with 18 atoms in the primitive cell, and ended within 0.03 Å of the higher symmetry of space group R-3m.", "The magnetic order is undecided, since the lowest states are too close to rank with confidence.", "In its magnetic order, a distortion strains the crystal by up to 1.0% and shifts atoms by up to 0.02 Å, which is averaged out in the structure that is given.", "The ground state's Fermi level lies about 0.4 eV above a gap of about 0.4 eV, with 1 electron between them for every 18 atoms."]}, "run_times": {"this_property": ["Our DFT code, r²SCAN single point with density of states (18 atoms, 6×6×6 k-mesh, 11×11×11 k-mesh for the density of states, spin-polarised): 12 min on 16 vCPUs (Intel Xeon)."]}}